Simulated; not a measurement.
{"formula": "YAgPd6O8", "space_group": "Pm-3", "property": "electric field gradients and quadrupole couplings", "method": {"name": "r²SCAN", "program": "dft", "known_error": "In our tests on 74 crystals, 83 quadrupole couplings of various elements lay typically 10% from the measured ones, and within 25% four times in five, though small ones can be far off."}, "notes": ["The gradients are for atoms at rest. Vzz is the tensor's principal value of largest size. A coupling is the size of eQVzz/h, for the isotope's tabulated quadrupole moment Q (Stone, IAEA, INDC(NDS)-0833, 2021).", "The remaining notes are on the crystal's structure and ground state.", "r²SCAN puts Cu's and Ag's filled d levels too high, so such a compound's gap is typically 0.8 to 1.5 eV too narrow, and can close."], "structure": {"cell": {"a": 5.776}, "sites": [["Ag", "1a", 0, 0, 0], ["Y", "1b", 0.5, 0.5, 0.5], ["Pd", "6f", 0.2494, 0, 0.5], ["O", "8i", 0.2615, 0.2615, 0.2615]], "relaxed_in": "r²SCAN", "starting_structure": "a calculated one, made by putting other elements into a structure from the Materials Project or the Crystallography Open Database and relaxing it with the learned potential PET-OMat"}, "values": {"sites": {"Ag": {"Vzz_1e21_V_per_m2": 0.0}, "Y": {"Vzz_1e21_V_per_m2": 0.0}, "Pd": {"Vzz_1e21_V_per_m2": null}, "O": {"Vzz_1e21_V_per_m2": -11.0, "asymmetry": 0.0, "Vzz_axis": "along ⟨111⟩", "isotope": "17O", "quadrupole_coupling_size_MHz": 6.83, "highest_NQR_line_MHz": 2.05}}}, "ground_state": {"method": "r²SCAN", "program": "dft", "energy_above_hull_meV_per_atom": 18, "magnetic_order": "none"}, "notes_on_the_results": {"notes": ["In 10²¹ V/m², Vzz comes out as −10.1 (asymmetry 0.06) at Pd. That isn't given as a value, since it's what is left of large parts that cancel, on which our codes have disagreed.", "Among the atoms of O, Vzz lies along 4 different directions.", "By Löwdin's projections, O's p orbital along the axis of Vzz holds 1.81 electrons, and the two across it 1.56 each on average. These counts move charge from anions to cations, so they compare only between sites with like neighbours, and to about 0.03 electron. In our tests such counts followed large changes of a gradient, but not always those of about 10%."]}, "run_times": {"this_property": ["r²SCAN single point with electric field gradients (16 atoms, 1,024 k-points): 9 s on 16 vCPUs (AMD EPYC).", "r²SCAN single point with electric field gradients (16 atoms, 432 k-points): 18 s on 4 vCPUs (AMD EPYC).", "r²SCAN single point (16 atoms, 432 k-points): 23 s on 4 vCPUs (AMD EPYC).", "Together these used 5.1 vCPU-minutes."]}}